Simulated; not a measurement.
{"material": "amorphous Y₆₂Nb₃₈ oxide", "family": "amorphous high-κ oxides", "design": {"base": "Y", "second": "Nb", "second_percent": 38, "third": null, "third_percent": 0, "fourth": null, "fourth_percent": 0, "nitrogen": 0}, "nominal_atomic_percent": {"Nb": 13.19, "O": 65.28, "Y": 21.53}, "method": "The learned potential PET-MAD-S 1.6 cooled 6 melts of about 98 atoms (starting temperature 3700 to 4200 K) at 85 to 250 K/ps, with its pressure corrected to DFT's, to 45% of their starting temperature, and then to 300 K in a few ps. r²SCAN+rVV10 then relaxed each glass's atoms and volume at 0 K. Springs kept the hot anions from pairing. So fast a quench leaves more disorder than a real glass has, and the composition may really crystallise or unmix. VASP then calculated the cells in r²SCAN+rVV10 at one k-point, without spin. A cell counts as relaxed if no force is over 0.15 eV/Å. A learned potential proposes how the ions follow a strain or a field, and directions in which it slides are pinned. That can leave one cell's modulus a fifth too high. The moduli are Voigt's averages, an upper bound. Neighbours are counted within 1.32 times the cation's usual distance to its three nearest anions, and their means are over the cations. The mean bond length averages each kind of bond's median. The formation energy is from the elements' crystals and molecules, whose runs had their own cutoff and k-meshes, with no correction. The electrons' responses are plain r²SCAN's. The spectrum is of independent electrons on a finer mesh, with the empty bands raised by HSE06's shift. Tauc's line is fitted where α is 30,000 to 200,000 per cm, and no gap is given where it ends well below the cells' lowest transitions. The index is at 633 nm, from ε∞ in a finite field, with that spectrum's dispersion.", "check_against_measurements": {"summary": "Against measurements on dense films and bulk glasses of oxides and oxynitrides, this method's mean error, and its root-mean-square error in a change, were: density 1% low and 5% (45 cases); Young's modulus 18% low and 21% (29 cases); index 1% high and 3% (34 cases); dielectric constant κ 3% low and 37% (76 cases); Tauc gap 13% low and 23% (31 cases, and 1 with no value). Over amorphous materials of all sorts, they were 1% high and 2% for 50 bond lengths, and 1% high and 13% for 53 coordination numbers. No formation energy or thermal conductivity was compared.", "properties": {"density": {"bar": "met", "least_change_taken_as_resolved": "12%"}, "Young's modulus": {"bar": "missed, with an error in a change of 21% (23% among films), against a bar of 11% and 64% for predicting no change", "least_change_taken_as_resolved": "26%"}, "refractive index": {"bar": "missed, with an error in a change of 4.1% among films, against a bar of 3.5% and 19% for predicting no change", "least_change_taken_as_resolved": "7%"}, "dielectric constant κ": {"bar": "missed, with an error in a change of 37% (45% among films), against a bar of 15% and 90% for predicting no change", "least_change_taken_as_resolved": "57%"}, "Tauc gap": {"bar": "missed, with an error in a change of 23%, against a bar of 9% and 39% for predicting no change", "least_change_taken_as_resolved": "26%"}, "mean bond length": {"bar": "missed, with an error in a change of 2.7% among films, against a bar of 2% and 22% for predicting no change", "least_change_taken_as_resolved": "4%"}, "mean coordination number": {"bar": "missed, with an error in a change of 13% (15% among films), against a bar of 10% and 69% for predicting no change", "least_change_taken_as_resolved": "17%"}}}, "density_g_per_cm3": {"mean": 5.144, "standard_error": 0.048, "cells": 6}, "youngs_modulus_gpa": {"mean": 105.991, "standard_error": 3.878, "cells": 6}, "refractive_index": {"mean": 2.074, "standard_error": 0.014, "cells": 4}, "static_dielectric_constant": {"mean": 20.761, "standard_error": 1.065, "cells": 4}, "tauc_gap_ev": {"mean": 4.65, "standard_error": 0.048, "cells": 4}, "mean_coordination": {"mean": 6.373, "standard_error": 0.063, "cells": 6}, "mean_bond_length_angstrom": {"mean": 2.197, "standard_error": 0.002, "cells": 6}, "formation_energy_ev_per_atom": {"mean": -3.486, "standard_error": 0.006, "cells": 6}, "reuss_lower_bound_on_youngs_modulus_gpa": 90.101, "neighbours": {"Nb": {"O": {"number": 5.59, "median_distance_angstrom": 1.959}}, "O": {"Nb": {"number": 1.135, "median_distance_angstrom": 1.959}, "Y": {"number": 2.25, "median_distance_angstrom": 2.316}}, "Y": {"O": {"number": 6.857, "median_distance_angstrom": 2.316}}}, "spectrum": {"note": "Near and below the gap it includes the defect states that so fast a quench leaves.", "photon_energy_ev": [3.7, 4.2, 4.7, 5.2, 5.7, 6.2, 6.7, 7.2, 7.7], "epsilon_2": [0.0, 0.0, 0.049, 0.605, 1.898, 3.429, 3.984, 4.081, 4.315]}, "notes_on_the_results": {"remarks": ["1 of the 6 melts showed Bragg peaks at first, and ended amorphous only when cooled again, faster.", "HSE06's highest filled and lowest empty levels at Γ, which may be a defect's, lie 4.39, 4.31, 4.47, 4.81 eV apart in the cells. It puts the six levels on each side of the gap 1.10 eV further apart, on average, than r²SCAN does.", "Tauc's line is fitted to the cells' mean r²SCAN spectrum of independent electrons, raised by that much, where α is 30,000 to 200,000 cm⁻¹. α first reaches 10,000 cm⁻¹ at 4.85 eV and 100,000 cm⁻¹ at 5.40 eV.", "The cells' own indices are 2.115, 2.055, 2.056, 2.071, and those cells' mean density is 5.121 g/cm³."]}, "run_times": ["melt and quench on the learned potential PET-MAD-S 1.6 (with VASP's single points, to correct its pressure), 6 runs (98 atoms): 8,248 to 15,454 s each on 4 vCPUs (AMD EPYC).", "r²SCAN+rVV10 relaxation in VASP, 6 runs (98 atoms): 333 to 3,164 s each on 16 vCPUs (AMD EPYC, Intel Xeon).", "r²SCAN response to a field in VASP, 4 runs (98 atoms): 1,958 to 3,165 s each on 16 vCPUs (AMD EPYC).", "r²SCAN+rVV10 force constants in VASP, 4 runs (98 atoms): 545 to 683 s each on 16 vCPUs (AMD EPYC).", "r²SCAN+rVV10 elastic constants in VASP, 6 runs (98 atoms): 911 to 1,882 s each on 16 vCPUs (AMD EPYC).", "HSE06 levels in VASP, 4 runs (98 atoms): 327 to 401 s each on 16 vCPUs (AMD EPYC, Intel Xeon).", "r²SCAN optical spectrum in VASP, 4 runs (98 atoms): 712 to 1,205 s each on 16 vCPUs (AMD EPYC)."]}